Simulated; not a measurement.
{"formula": "LaSn2Bi", "space_group": "P4/mmm", "property": "band gap", "method": {"name": "HSE06, without phonons or spin–orbit coupling", "program": "dft", "known_error": "In our tests HSE06 closed several narrow gaps, of up to 0.3 eV, and an optical one of 0.75 eV. A zero can also be false where the real crystal has a lower symmetry."}, "structure": {"cell": {"a": 4.77, "c": 5.016}, "sites": [["La", "1a", 0, 0, 0], ["Sn", "2e", 0, 0.5, 0.5], ["Bi", "1c", 0.5, 0.5, 0]], "relaxed_in": "r²SCAN+rVV10", "starting_structure": "a calculated one from the Alexandria database"}, "values": {"band_gap_eV": 0.0, "band_gap_with_spin_orbit_eV": null}, "ground_state": {"method": "r²SCAN+rVV10", "program": "dft", "energy_above_hull_meV_per_atom": 58, "band_gap_eV": 0.0, "band_gap_with_spin_orbit_eV": 0.0, "magnetic_order": "none"}, "notes_on_the_results": {"notes": ["HSE06 with spin–orbit coupling wasn't run, since so plain a metal would have no gap with it either."]}, "run_times": {"this_property": ["HSE06 single point with band energies (4 atoms, 128 k-points, bands at 6 k-points): 15 s on 16 vCPUs (AMD EPYC)."]}}